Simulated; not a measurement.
{"material": "amorphous Si₄O₅N₂", "defect": "Si in place of O", "method": "These results are calculated by density functional theory, in the hybrid HSE06 unless a key names another functional. The film is modelled by 6 periodic cells, with no surface, which were chosen from 32 for a low energy, a wide gap and few dangling bonds. First learned NEP potentials quenched them from the melt at about 4 K/ps and a chosen density, with springs against gas molecules, and the learned PET-MAD-S 1.6 annealed those. r²SCAN then aged each by keeping whichever of over 100 local disturbances lowered it, and r²SCAN+rVV10 relaxed it to zero stress. Plain r²SCAN then relaxed its atoms once more. Each site is a random O atom of a cell. The film only relaxes about the defect, and isn't melted or annealed with it, so an impurity that was there during growth may be bonded otherwise. Our plane-wave PAW DFT code relaxed each charge at fixed volume and spin, first in r²SCAN (500 eV) from distorted starts and from the neighbouring charges' structures, and then in HSE06 (450 eV) from the best of those, at the k-point (¼, ¼, ¼), with Γ too for the band edges. Spin–orbit coupling and zero-point motion are left out. Charged cells have Kumagai and Oba's correction, and vertical levels that of Gake et al., both in our own code, with the film's dielectric constants from perturbation theory in r²SCAN, at Γ in one to three of its cells. A carrier that is trapped away from the defect gets a point charge of its own, even in a neutral cell. Where such a neutral has one pair and no spin, the defect's point charge is shifted by the dipole of the ions' moves. With a distant carrier the correction is rough, and can be off by more than the error stated below.", "known_error": "In our tests, mostly on vacancies, H and main-group guests in oxides and nitrides, a site's thermodynamic level in HSE06 moved by 0.05 eV in VASP at the same structures (root mean square), by 0.2 in a cell four times as large, and by 0.2 with 60% more starts, which moved a mean of six sites by 0.1. Most hardly moved, and a few by 1 eV or more. Those starts moved HSE06's vertical levels by 0.4 eV, and formation energies in both HSE06 and r²SCAN by 0.2, apart from two sites in Si₃N₄. Where we compared them, HSE06's gaps of such cells lay from about 1.5 eV under measured ones (SiO₂ and AlN) to about 1 over (Nb₂O₅), so whether a level near an edge is in a real film's gap isn't settled.", "check_against_measurements": "We found no measured level of an identified defect in an amorphous nitride. In HSE06, eleven vertical levels in amorphous oxides were 0.9 eV from measured absorption, photoemission and detrapping energies (root mean square), which misses our bar of 0.6, though an absorption also has the attraction that these leave out. The error in a change was 1.2 eV, against 2.1 for predicting none. HSE06's thermodynamic levels in two silicate glasses failed against redox potentials in melts: under 80% of pairs were in order, and changes were worse than predicting none. A melt compensates each charge and these cells don't, and the errors follow the defect's charge, by about 1 eV for each unit.", "warnings": ["Some of these results are doubtful; see the notes after them."], "definitions": "A level is the Fermi level at which two relaxed charges are equal in energy, whatever barrier lies between them. A vertical level keeps the atoms of its first charge, and has no attraction between electron and hole. Each method's edges are its own highest filled and lowest empty levels of the same cell with nothing added. They can be tail states, and they and the film's own traps can lie on the miscoordinated atoms that a fast quench leaves. U is the level at which a charge gains an electron less that at which it loses one. It is given only at sites where every carrier is on or beside the defect, so its mean needn't be the difference of the mean levels. A carrier counts as spread if under about half of it lies in a sphere of 15 atoms' volume. So small a cell can't hold a shallow, hydrogen-like state. A state with no unpaired electron is spin-restricted. Some vertical levels' final states were also tried with two unpaired electrons, of parallel or opposed spins, and the lowest that is on or beside the defect counts. Each method has its own state of each charge, which is the lowest that it found before any correction, except that one with a spread carrier has to be 0.7 eV lower to count, and one with a carrier trapped elsewhere 0.5 eV. Charges that weren't tried can be lower, as the film itself can trap further carriers. A bond is any contact within 0.45 Å of the covalent radii's sum that no third atom bridges at over 80°. But two cations, or two anions, that have two N or O neighbours in common count as bonded only if they share a filled orbital near the gap. Formation energies have the Fermi level at the method's own valence edge, and exchange atoms with Si and O₂ molecules. They leave out what the glass itself gained, where undoing the defect shows a gain. An atom's spin or share is that in its Voronoi cell. Where a state lists contacts between the film's cations, two that have an N or O neighbour in common appear only if they share a filled orbital near the gap. A real bond can be missing from that list.", "charges_tried": ["+2", "+1", "0", "−1", "−2"], "site": "2 of 6", "place_angstrom": [6.14, 9.01, 7.02], "bonds_of_the_O_that_was_there_in_r2scan": "Si at 1.60, Si at 1.62 Å", "the_host_cells_atoms_by_number_of_bonds_in_r2scan": {"N": {"3": 20}, "O": {"2": 50}, "Si": {"4": 40}}, "structure_before_relaxing_made_from_the_r2scan_host": {"lattice_angstrom": [[11.634, -0.256, 0.171], [-0.246, 10.845, -0.217], [0.17, -0.221, 11.274]], "positions_angstrom": {"N1": [8.32, 10.47, 7.7], "N2": [6.98, 2.44, 10.48], "N3": [9.08, 9.71, 2.35], "N4": [3.96, 1.21, 9.97], "N5": [8.33, 8.08, 0.65], "N6": [2.62, 1.89, 1.25], "N7": [1.81, 10.09, 5.14], "N8": [1.41, 1.36, 3.61], "N9": [5.89, -0.08, 9.21], "N10": [10.74, 10.32, 4.77], "N11": [5.42, 3.19, 5.36], "N12": [10.48, 3.26, 8.0], "N13": [1.07, 9.55, 2.85], "N14": [8.21, -0.28, 4.99], "N15": [11.22, 9.08, 0.45], "N16": [10.86, 7.43, 2.22], "N17": [5.6, 4.95, 9.58], "N18": [10.18, 1.37, 3.58], "N19": [5.34, 3.08, 8.09], "N20": [-0.11, 7.8, 4.72], "O21": [5.24, 10.31, 4.9], "O22": [11.15, 0.43, 7.83], "O23": [4.52, 2.61, 2.85], "O24": [7.87, 3.74, 8.15], "O25": [1.38, 0.36, 10.49], "O26": [5.9, 7.86, 4.61], "O27": [11.75, 2.07, 5.91], "O28": [9.12, 4.36, 5.88], "O29": [1.71, 5.86, 5.17], "O30": [5.25, 1.02, 0.85], "O31": [6.88, 5.55, 5.53], "O32": [10.81, 0.75, 0.96], "O33": [8.95, 2.41, 1.3], "O34": [11.31, 6.09, 7.1], "O35": [4.63, 5.37, 6.89], "O36": [10.32, 8.5, 7.99], "O37": [0.43, 4.8, 9.52], "O38": [9.09, 1.88, 6.39], "O39": [10.16, 10.27, 9.82], "O40": [7.41, 8.49, 9.22], "O41": [11.44, 5.17, 3.67], "O42": [3.54, 6.33, 0.11], "O43": [1.93, 2.99, 10.53], "O44": [6.6, 1.35, 3.65], "O45": [4.68, 5.6, 4.21], "O46": [3.8, 8.44, 5.98], "O47": [1.3, 2.67, 8.06], "O48": [5.39, 4.92, 1.01], "O49": [9.62, 3.59, 10.44], "O50": [6.78, 3.88, 3.09], "O51": [9.83, 5.87, 9.06], "O52": [6.67, 6.44, 2.63], "O53": [2.02, 3.88, 3.31], "O54": [6.73, 1.18, 6.71], "O55": [2.93, 9.96, 7.92], "O56": [6.09, 7.11, 11.06], "O57": [4.26, 7.54, 2.4], "O58": [2.06, 6.27, 2.49], "O59": [3.76, 0.11, 2.95], "O60": [8.78, 6.82, 6.79], "O61": [7.9, 4.72, 0.89], "O62": [6.95, 9.66, 11.48], "O63": [4.24, 1.04, 7.07], "O64": [9.13, 6.36, 4.19], "O65": [6.45, 9.67, 2.68], "O66": [0.09, 3.08, 1.82], "O67": [2.95, 4.62, 8.71], "O68": [2.01, 8.18, 0.84], "O69": [1.51, 8.06, 6.86], "Si70": [2.51, 9.27, 6.49], "Si71": [5.29, 8.89, 5.67], "Si72": [1.54, 2.6, 2.43], "Si73": [11.56, 1.11, 4.63], "Si74": [6.72, -0.16, 4.16], "Si75": [0.34, 9.4, 4.43], "Si76": [10.49, 4.37, 9.31], "Si77": [3.0, 7.06, 1.46], "Si78": [7.26, 8.17, 10.78], "Si79": [9.61, -0.23, 3.99], "Si80": [10.37, 1.9, 1.97], "Si81": [0.77, 6.97, 5.93], "Si82": [4.51, 4.57, 8.3], "Si83": [0.61, 8.67, 1.5], "Si84": [8.27, 3.31, 0.14], "Si85": [5.83, 2.75, 3.75], "Si86": [5.39, 4.93, 5.53], "Si87": [6.72, 4.99, 1.93], "Si88": [8.46, 5.8, 5.57], "Si89": [2.5, 1.51, 10.84], "Si90": [2.34, -0.09, 3.72], "Si91": [1.65, 3.8, 9.18], "Si92": [5.25, 5.72, 11.05], "Si93": [8.2, 0.55, 6.51], "Si94": [1.43, 5.33, 3.64], "Si95": [11.58, -0.48, 11.16], "Si96": [4.25, 0.28, 8.54], "Si97": [6.59, 3.53, 9.15], "Si98": [11.54, 2.0, 7.51], "Si99": [5.68, 1.1, 10.53], "Si100": [7.59, 9.44, 1.58], "Si101": [9.94, 10.1, 8.23], "Si102": [10.06, 6.89, 7.78], "Si103": [6.86, 9.72, 8.29], "Si104": [9.06, 3.33, 7.1], "Si105": [5.33, 6.9, 3.45], "Si106": [5.42, 2.12, 6.72], "Si107": [4.08, 1.36, 1.93], "Si108": [10.67, 6.61, 3.7], "Si109": [9.84, 8.48, 1.32], "Si110": [6.14, 9.01, 7.02]}}, "gap_in_hse06_ev": 5.33, "gap_in_r2scan_ev": 4.35, "levels": [{"charges": "+2/+1", "above_valence_edge_in_hse06_ev": null, "below_conduction_edge_in_hse06_ev": null, "above_valence_edge_in_r2scan_ev": 0.35, "notes_on_hse06": ["Here there is no value, as our model of point charges can't reliably place the carriers of charge +1."]}, {"charges": "+1/0", "above_valence_edge_in_hse06_ev": null, "below_conduction_edge_in_hse06_ev": null, "above_valence_edge_in_r2scan_ev": 1.08, "notes_on_hse06": ["Here there is no value, as our model of point charges can't reliably place the carriers of charge +1."]}, {"charges": "0/−1", "above_valence_edge_in_hse06_ev": 3.87, "below_conduction_edge_in_hse06_ev": 1.45, "above_valence_edge_in_r2scan_ev": 3.07, "notes_on_hse06": ["Here a carrier lies mainly on the film's atoms beyond the defect's first neighbours at charge 0, in a trap that the film has anyway or that the defect made."]}, {"charges": "−1/−2", "above_valence_edge_in_hse06_ev": 3.78, "below_conduction_edge_in_hse06_ev": 1.54, "above_valence_edge_in_r2scan_ev": 3.14}, {"charges": "+2/0", "above_valence_edge_in_hse06_ev": 1.37, "below_conduction_edge_in_hse06_ev": 3.96, "above_valence_edge_in_r2scan_ev": 0.72, "notes_on_hse06": ["Here a carrier lies mainly on the film's atoms beyond the defect's first neighbours at charge 0, in a trap that the film has anyway or that the defect made."]}, {"charges": "0/−2", "above_valence_edge_in_hse06_ev": 3.83, "below_conduction_edge_in_hse06_ev": 1.5, "above_valence_edge_in_r2scan_ev": 3.11, "notes_on_hse06": ["Here a carrier lies mainly on the film's atoms beyond the defect's first neighbours at charge 0, in a trap that the film has anyway or that the defect made."]}], "vertical_levels": [{"from_charge": "+2", "to_charge": "+1", "above_valence_edge_in_hse06_ev": 3.07, "below_conduction_edge_in_hse06_ev": 2.25}, {"from_charge": "−1", "to_charge": "0", "above_valence_edge_in_hse06_ev": 1.25, "below_conduction_edge_in_hse06_ev": 4.08}, {"from_charge": "−1", "to_charge": "−2", "above_valence_edge_in_hse06_ev": 4.9, "below_conduction_edge_in_hse06_ev": 0.42}, {"from_charge": "−2", "to_charge": "−1", "above_valence_edge_in_hse06_ev": 2.79, "below_conduction_edge_in_hse06_ev": 2.54}], "states_in_hse06": [{"charge": "+2", "unpaired_electrons": 0, "carriers": "on or beside the defect", "lowest_of_the_charges_tried_at_fermi_levels": "unknown, as one charge has no reliable energy", "formation_energy_in_r2scan_ev": 6.81, "correction_included_in_hse06_ev": 1.52, "bonds_of_the_added_Si": "O at 1.56, O at 1.57, Si at 2.38 Å", "new_bonds_between_anions": ["O25–Si110 at 1.57 Å", "O55–Si110 at 1.56 Å"], "shortest_new_or_shortened_unbridged_contacts_between_the_films_cations": ["Si71–Si103 at 2.57 Å"], "other_minima": [{"uncorrected_energy_over_this_in_hse06_ev": 0.12, "unpaired_electrons": 0}], "unpaired_electrons_tried_in_either_method": [0, 2], "starts": {"HSE06": 2, "r²SCAN": 24}, "largest_force_ev_per_angstrom": 0.023, "relaxed_positions_of_atoms_that_moved_over_0.15_angstrom": {"N2": [7.15, 2.56, 10.56], "N4": [4.33, 1.77, 10.12], "N5": [8.13, 8.03, 0.58], "N7": [1.84, 9.83, 4.84], "N8": [1.44, 1.21, 3.56], "N9": [5.89, 0.06, 9.28], "N10": [10.76, 10.14, 4.69], "N13": [0.94, 9.45, 2.61], "N15": [11.03, 8.86, 0.29], "N16": [10.73, 7.27, 2.1], "N18": [10.25, 1.22, 3.52], "N19": [5.49, 3.14, 8.1], "N20": [-0.07, 7.59, 4.55], "O22": [11.03, 0.42, 7.93], "O23": [4.53, 2.49, 2.98], "O25": [1.2, -0.09, 10.17], "O26": [5.44, 7.93, 4.93], "O27": [11.78, 1.86, 5.92], "O29": [1.45, 5.41, 5.13], "O30": [5.39, 1.07, 0.92], "O32": [10.97, 0.65, 0.9], "O34": [11.43, 6.26, 7.15], "O39": [9.86, 10.25, 9.85], "O40": [7.13, 8.51, 9.11], "O41": [11.32, 4.97, 3.46], "O42": [3.5, 6.14, 0.22], "O46": [3.9, 9.24, 6.77], "O47": [1.27, 2.53, 8.14], "O48": [5.55, 5.02, 1.03], "O49": [9.7, 3.75, 10.49], "O52": [6.56, 6.56, 2.82], "O55": [1.47, 9.75, 7.51], "O56": [5.85, 7.25, 11.03], "O57": [4.11, 7.52, 2.48], "O59": [3.74, -0.06, 2.78], "O61": [8.05, 4.78, 1.12], "O63": [4.2, 1.18, 7.2], "O68": [1.89, 7.96, 0.72], "O69": [2.06, 7.58, 6.3], "Si70": [2.37, 9.14, 6.26], "Si71": [5.34, 9.15, 6.02], "Si73": [11.59, 0.93, 4.61], "Si75": [0.3, 9.2, 4.2], "Si78": [7.08, 8.24, 10.71], "Si80": [10.45, 1.78, 1.92], "Si81": [0.81, 6.74, 5.76], "Si83": [0.47, 8.47, 1.32], "Si84": [8.41, 3.45, 0.24], "Si87": [6.78, 5.13, 2.07], "Si89": [3.07, 2.22, 11.05], "Si90": [2.3, -0.28, 3.5], "Si94": [1.3, 5.13, 3.54], "Si95": [11.35, -0.69, 11.08], "Si96": [4.36, 0.7, 8.75], "Si99": [5.97, 1.24, 10.66], "Si101": [9.78, 10.09, 8.24], "Si103": [6.68, 9.75, 8.12], "Si105": [5.17, 6.98, 3.61], "Si107": [4.2, 1.28, 2.0], "Si108": [10.61, 6.42, 3.57], "Si109": [9.67, 8.32, 1.25], "Si110": [1.94, 10.59, 8.74]}}, {"charge": "+1", "unpaired_electrons": 1, "carriers": "some trapped elsewhere in the film", "lowest_of_the_charges_tried_at_fermi_levels": "unknown, as one charge has no reliable energy", "formation_energy_in_r2scan_ev": 7.17, "bonds_of_the_added_Si": "O at 1.63, O at 1.81, Si at 2.34 Å", "new_bonds_between_anions": ["O25–Si110 at 1.81 Å", "O55–Si110 at 1.63 Å"], "shortest_new_or_shortened_unbridged_contacts_between_the_films_cations": ["Si71–Si103 at 2.60 Å"], "atoms_with_most_spin": [{"atom": "Si110", "spin": 0.61}, {"atom": "Si96", "spin": 0.13, "from_the_added_atom_angstrom": 2.3, "bonds": "O at 1.65, N at 1.73, N at 1.75, Si at 2.34 Å"}], "trapped_pairs": [{"what": "a pair of electrons", "mainly_on": [{"atom": "N1", "share": 0.25, "from_the_added_atom_angstrom": 6.0, "bonds": "Si at 1.73, Si at 1.74, Si at 1.75 Å"}, {"atom": "Si71", "share": 0.14, "from_the_added_atom_angstrom": 4.4, "bonds": "O at 1.62, O at 1.64, O at 1.65, Si at 2.60 Å"}, {"atom": "Si103", "share": 0.1, "from_the_added_atom_angstrom": 4.6, "bonds": "O at 1.65, N at 1.75, N at 1.78, Si at 2.60 Å"}]}], "unpaired_electrons_tried_in_either_method": [1, 3], "starts": {"HSE06": 1, "r²SCAN": 27}, "largest_force_ev_per_angstrom": 0.051, "relaxed_positions_of_atoms_that_moved_over_0.15_angstrom": {"N2": [7.08, 2.56, 10.58], "N4": [4.15, 1.49, 10.12], "N7": [1.83, 9.95, 4.96], "N9": [5.99, 0.04, 9.31], "N13": [1.0, 9.54, 2.71], "N20": [-0.08, 7.69, 4.59], "O25": [1.61, 0.15, 10.38], "O26": [5.53, 7.89, 5.0], "O29": [1.48, 5.49, 5.11], "O30": [5.36, 1.08, 0.94], "O32": [11.09, 0.77, 0.91], "O33": [9.08, 2.36, 1.21], "O34": [11.42, 6.25, 7.14], "O40": [7.26, 8.52, 9.14], "O41": [11.33, 5.08, 3.47], "O42": [3.56, 6.26, 0.25], "O43": [1.75, 2.85, 10.49], "O45": [4.62, 5.59, 4.36], "O46": [3.93, 9.18, 6.8], "O48": [5.53, 5.01, 1.08], "O49": [9.6, 3.79, 10.49], "O50": [6.71, 3.92, 3.24], "O52": [6.59, 6.53, 2.88], "O55": [1.55, 9.8, 7.7], "O57": [4.18, 7.54, 2.57], "O61": [8.02, 4.73, 1.18], "O63": [4.22, 1.04, 7.25], "O67": [2.99, 4.54, 8.85], "O69": [2.03, 7.65, 6.34], "Si70": [2.36, 9.22, 6.38], "Si71": [5.39, 9.13, 6.08], "Si75": [0.32, 9.31, 4.28], "Si81": [0.81, 6.8, 5.77], "Si84": [8.34, 3.43, 0.24], "Si87": [6.75, 5.09, 2.12], "Si89": [2.65, 1.61, 10.89], "Si94": [1.31, 5.2, 3.52], "Si96": [4.36, 0.42, 8.77], "Si99": [5.84, 1.23, 10.65], "Si105": [5.22, 6.96, 3.69], "Si110": [2.33, 9.87, 9.12]}}, {"charge": "0", "unpaired_electrons": 0, "carriers": "some trapped elsewhere in the film", "lowest_of_the_charges_tried_at_fermi_levels": "unknown, as one charge has no reliable energy", "formation_energy_in_r2scan_ev": 8.25, "correction_included_in_hse06_ev": 0.01, "bonds_of_the_added_Si": "O at 1.61, O at 1.65, Si at 2.30, Si at 2.41 Å", "new_bonds_between_anions": ["O25–Si110 at 1.61 Å", "O55–Si110 at 1.65 Å"], "shortest_new_or_shortened_unbridged_contacts_between_the_films_cations": ["Si71–Si103 at 2.63 Å"], "trapped_pairs": [{"what": "a pair of electrons", "mainly_on": [{"atom": "N1", "share": 0.24, "from_the_added_atom_angstrom": 5.6, "bonds": "Si at 1.71, Si at 1.72, Si at 1.74 Å"}, {"atom": "Si71", "share": 0.15, "from_the_added_atom_angstrom": 4.8, "bonds": "O at 1.61, O at 1.64, O at 1.66, Si at 2.63 Å"}, {"atom": "Si103", "share": 0.11, "from_the_added_atom_angstrom": 5.0, "bonds": "O at 1.66, N at 1.74, N at 1.76, Si at 2.63 Å"}]}], "unpaired_electrons_tried_in_either_method": [0, 2], "starts": {"HSE06": 1, "r²SCAN": 37}, "largest_force_ev_per_angstrom": 0.013, "relaxed_positions_of_atoms_that_moved_over_0.15_angstrom": {"N1": [8.25, 10.38, 7.57], "N2": [7.16, 2.61, 10.56], "N3": [8.98, 9.54, 2.36], "N4": [4.41, 1.7, 10.09], "N5": [8.06, 7.93, 0.69], "N7": [1.85, 9.86, 4.8], "N8": [1.43, 1.25, 3.5], "N9": [6.07, 0.03, 9.33], "N13": [0.88, 9.46, 2.6], "N15": [10.9, 8.72, 0.37], "N16": [10.7, 7.18, 2.19], "N18": [10.27, 1.21, 3.44], "N19": [5.46, 3.21, 8.07], "N20": [-0.1, 7.66, 4.6], "O21": [5.29, 10.38, 5.02], "O22": [11.01, 0.51, 8.0], "O23": [4.41, 2.46, 2.94], "O25": [1.11, -0.76, 10.08], "O26": [5.43, 7.91, 4.94], "O27": [11.77, 1.9, 5.91], "O29": [1.65, 5.68, 5.17], "O30": [5.44, 1.09, 0.94], "O32": [11.06, 0.56, 0.8], "O33": [9.14, 2.29, 1.13], "O37": [0.47, 4.93, 9.44], "O39": [9.82, 10.12, 9.84], "O40": [7.26, 8.47, 9.16], "O41": [11.36, 4.97, 3.69], "O42": [3.5, 6.18, 0.22], "O43": [2.09, 3.27, 10.54], "O46": [3.84, 9.18, 6.75], "O48": [5.58, 5.06, 1.0], "O49": [9.69, 3.84, 10.52], "O50": [6.61, 3.91, 3.17], "O52": [6.54, 6.53, 2.86], "O55": [1.6, 10.47, 7.45], "O56": [5.81, 7.3, 11.01], "O57": [4.1, 7.51, 2.5], "O58": [1.94, 6.17, 2.52], "O59": [3.71, -0.07, 2.7], "O61": [8.06, 4.69, 1.23], "O63": [4.31, 1.07, 7.28], "O66": [0.16, 2.95, 1.69], "O68": [1.84, 7.94, 0.76], "O69": [1.68, 7.95, 6.63], "Si70": [2.28, 9.44, 6.39], "Si71": [5.3, 9.11, 6.07], "Si75": [0.3, 9.26, 4.22], "Si77": [2.89, 6.96, 1.51], "Si78": [7.1, 8.22, 10.75], "Si80": [10.51, 1.71, 1.81], "Si83": [0.41, 8.42, 1.36], "Si84": [8.41, 3.43, 0.23], "Si87": [6.75, 5.09, 2.09], "Si89": [2.81, 1.83, 10.7], "Si90": [2.27, -0.26, 3.44], "Si94": [1.36, 5.17, 3.64], "Si95": [11.34, -0.89, 11.05], "Si96": [4.44, 0.46, 8.84], "Si99": [5.97, 1.27, 10.66], "Si100": [7.46, 9.34, 1.62], "Si103": [6.76, 9.71, 8.18], "Si105": [5.15, 6.97, 3.63], "Si108": [10.62, 6.42, 3.68], "Si109": [9.61, 8.21, 1.35], "Si110": [1.96, 10.89, 9.0]}}, {"charge": "−1", "unpaired_electrons": 1, "carriers": "on or beside the defect", "lowest_of_the_charges_tried_at_fermi_levels": "unknown, as one charge has no reliable energy", "formation_energy_in_r2scan_ev": 11.32, "correction_included_in_hse06_ev": 0.25, "bonds_of_the_added_Si": "Si at 2.23, Si at 2.25, Si at 2.35 Å", "atoms_with_most_spin": [{"atom": "Si110", "spin": 0.7}], "other_minima": [{"uncorrected_energy_over_this_in_hse06_ev": 0.13, "unpaired_electrons": 1}], "unpaired_electrons_tried_in_either_method": [1], "starts": {"HSE06": 2, "r²SCAN": 25}, "largest_force_ev_per_angstrom": 0.03, "relaxed_positions_of_atoms_that_moved_over_0.15_angstrom": {"N1": [8.52, 10.36, 7.64], "N2": [6.98, 2.75, 10.64], "N4": [4.17, 0.94, 9.98], "N5": [8.33, 7.91, 0.87], "N7": [1.62, 10.22, 5.06], "N9": [6.94, 0.21, 9.89], "O22": [11.29, 0.44, 7.71], "O23": [4.44, 2.6, 3.04], "O25": [1.53, 0.23, 10.62], "O26": [5.69, 7.81, 4.74], "O30": [5.33, 1.2, 0.98], "O36": [10.49, 8.47, 7.9], "O39": [10.4, 10.28, 9.7], "O40": [7.99, 8.52, 9.51], "O43": [2.1, 2.81, 10.33], "O46": [3.47, 8.58, 5.73], "O47": [1.35, 2.74, 7.88], "O49": [9.64, 3.74, 10.48], "O51": [9.98, 5.9, 9.05], "O54": [6.72, 1.08, 6.88], "O55": [2.43, 10.21, 7.78], "O61": [8.01, 4.82, 1.07], "O62": [6.86, 9.43, 11.74], "O65": [6.44, 9.51, 2.9], "O69": [1.37, 8.1, 6.81], "Si70": [2.24, 9.39, 6.39], "Si71": [5.03, 8.9, 5.74], "Si78": [7.39, 8.09, 10.93], "Si84": [8.29, 3.47, 0.19], "Si89": [2.69, 1.38, 10.81], "Si96": [4.1, 0.09, 8.42], "Si99": [5.91, 1.16, 10.67], "Si100": [7.55, 9.24, 1.78], "Si101": [10.14, 10.07, 8.13], "Si103": [7.29, 9.86, 8.77], "Si110": [5.34, 9.13, 7.96]}}, {"charge": "−2", "unpaired_electrons": 0, "lowest_of_the_charges_tried_at_fermi_levels": "unknown, as one charge has no reliable energy", "formation_energy_in_r2scan_ev": 14.46, "correction_included_in_hse06_ev": 1.18, "bonds_of_the_added_Si": "Si at 2.25, Si at 2.26, Si at 2.36 Å", "unpaired_electrons_tried_in_either_method": [0], "starts": {"HSE06": 1, "r²SCAN": 11}, "largest_force_ev_per_angstrom": 0.036, "relaxed_positions_of_atoms_that_moved_over_0.15_angstrom": {"N1": [8.47, 10.33, 7.61], "N2": [6.97, 2.75, 10.64], "N4": [4.19, 0.89, 9.97], "N5": [8.34, 7.95, 0.84], "N7": [1.59, 10.25, 5.06], "N9": [7.0, 0.23, 9.88], "O21": [5.26, 10.3, 5.05], "O23": [4.43, 2.6, 3.01], "O25": [1.52, 0.24, 10.58], "O26": [5.7, 7.81, 4.8], "O30": [5.34, 1.18, 0.98], "O36": [10.47, 8.47, 7.9], "O37": [0.49, 4.67, 9.57], "O39": [10.37, 10.27, 9.7], "O40": [7.95, 8.53, 9.47], "O43": [2.15, 2.8, 10.31], "O46": [3.47, 8.63, 5.63], "O47": [1.33, 2.71, 7.89], "O49": [9.63, 3.76, 10.49], "O51": [10.0, 5.9, 9.05], "O52": [6.6, 6.45, 2.77], "O54": [6.76, 1.16, 6.86], "O55": [2.43, 10.22, 7.75], "O56": [6.21, 7.02, 11.04], "O61": [7.99, 4.82, 1.09], "O62": [6.82, 9.41, 11.73], "O65": [6.45, 9.49, 2.91], "Si70": [2.27, 9.4, 6.37], "Si71": [5.05, 8.87, 5.87], "Si75": [0.23, 9.45, 4.32], "Si78": [7.38, 8.1, 10.89], "Si84": [8.27, 3.47, 0.19], "Si89": [2.72, 1.35, 10.77], "Si96": [4.18, -0.02, 8.4], "Si99": [5.92, 1.11, 10.65], "Si100": [7.53, 9.25, 1.76], "Si101": [10.07, 10.06, 8.13], "Si103": [7.14, 9.82, 8.68], "Si105": [5.25, 6.89, 3.57], "Si110": [5.19, 8.83, 8.12]}}], "notes_on_the_results": {"warnings": ["HSE06 often shares a hole between two O in silica, as at five of our six sites of Al there, where spin resonance finds it on one."]}}